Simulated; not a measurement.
{"formula": "BiOCl", "space_group": "P4/nmm", "property": "the electronic and static permittivities, Born charges and optical vibrations at Γ", "method": {"name": "the dielectric response, starting from the crystal as relaxed in BLYP", "program": "our DFT code", "run_in": "BLYP", "as_run": ["Our DFT code calculated the response to a field and the vibrations at Γ by perturbation theory in BLYP, for the relaxed crystal."], "by_quantity": ["birefringence: BLYP, of the electrons alone, at long wavelengths; in size", "refractive index: BLYP, of the electrons alone, at long wavelengths"], "in_general": "Perturbation theory gives the electronic permittivity and, except in most magnets, the Born charges. Where it can't take the ground state's functional, another stands in. Harmonic vibrations give the ions' part. Against measurements, r²SCAN's electronic permittivity was typically 5% off (HSE06's 2%), at worst 31% high or 66% low, and the top frequency 3%. Across 120 crystals, r²SCAN's static permittivity was typically 4% off below 20, and 21% above. Our DFT code gives the electrons' response and force constants. A repeat uses VASP. Our own scripts take slopes where runs give only forces or Berry phases, impose symmetry and sum rules, find the modes, and apply Gonze and Lee's formulas."}, "notes": ["Our DFT code calculated the response to a field and the vibrations at Γ by perturbation theory in BLYP, for the relaxed crystal."], "caution": "Some of these results are doubtful; see the notes after them.", "structure": {"origin_choice": 2, "cell": {"a": 3.953, "c": 12.603}, "sites": [["Bi", "2c", 0.25, 0.25, 0.1024], ["O", "2a", 0.75, 0.25, 0], ["Cl", "2c", 0.25, 0.25, 0.7814]], "relaxed_in": "BLYP", "starting_structure": "a measured one from the Crystallography Open Database"}, "values": {"electronic_permittivity": 3.54, "static_permittivity": null, "refractive_index": 1.881, "birefringence": 0.672, "lowest_optical_vibration_at_Γ_in_cm⁻¹": 36, "highest_vibration_at_Γ_without_the_longitudinal_shift_in_cm⁻¹": 483, "highest_vibration_at_Γ_with_the_longitudinal_shift_in_cm⁻¹": 494}, "notes_on_the_results": {"notes": ["Electronic permittivity ε∞, with the ions held: 4.32 in the plane of a and b and 1.98 along c, with a mean of 3.54. Well below the gap and above the vibrations, the mean gives a refractive index of 1.881, and the birefringence is 0.672, with the lower index for a field along c.", "Born charges in e, as means over directions: Bi +4.02 (principal values +1.31, +5.37 and +5.37), O −2.45 (principal values −3.28, −3.28 and −0.80), Cl −1.57 (principal values −2.10, −2.10 and −0.51).", "The static permittivity is too unsure to count as a result. It rests on a polar vibration so soft, at 36 cm⁻¹, that a small error in the forces would change it by more than a fifth. As calculated, the static permittivity would be 150 in the plane of a and b and 2.29 along c, with a mean of 101. The polar vibrations' mean frequency, weighted by what each adds and taken over inverse squares, is only roughly 37 cm⁻¹.", "Optical vibrations at Γ, without the longitudinal shift, in cm⁻¹: 36* (×2), 45 (×2), 85 (×2), 126, 156*, 175, 258* (×2), 360, 422 (×2), 483*. Those marked * are infrared-active. The lowest one's kinetic energy is 80% Cl and 17% Bi, and the highest one's 94% O. With the field that a long polar wave brings, the highest frequency in any direction is 494 cm⁻¹."], "on_the_method": {"caveats": ["The static permittivity is too unsure to count as a result. It rests on a polar vibration so soft, at 36 cm⁻¹, that a small error in the forces would change it by more than a fifth.", "Its layers, chains or molecules are all but unbound in this functional, so its volume probably depends on where the relaxation stopped."]}}, "run_times": {"this_calculation": ["Our DFT code, BLYP DFPT Γ-point phonons, permittivity and Born charges with their ground state (6 atoms, 50 k-points, 144-point k-mesh for the field's response in a reduced basis): 93 s on 4 vCPUs (Intel Xeon)."]}}